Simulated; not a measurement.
{"material": "amorphous In₇₁Sn₁₈Mg₆Ga₅ oxide", "family": "amorphous oxide semiconductors", "design": {"base": "In", "second": "Mg", "second_percent": 6, "third": "Sn", "third_percent": 18, "fourth": "Ga", "fourth_percent": 5}, "nominal_atomic_percent": {"Ga": 1.95, "In": 27.73, "Mg": 2.34, "O": 60.94, "Sn": 7.03}, "method": "One cell of this glass, which learned potentials quenched from the melt and DFT then relaxed. One cell's values scatter about the glass's. Springs kept the hot anions from pairing. So fast a quench leaves more disorder than a real glass has, and the composition may really crystallise or unmix. VASP then calculated the cells in r²SCAN+rVV10 at one k-point, without spin. A cell counts as relaxed if no force is over 0.15 eV/Å. A learned potential proposes how the ions follow a strain or a field, and directions in which it slides are pinned. That can leave one cell's modulus a fifth too high. The moduli are Voigt's averages, an upper bound. Neighbours are counted within 1.32 times the cation's usual distance to its three nearest anions, and their means are over the cations. The mean bond length averages each kind of bond's median. The formation energy is from the elements' crystals and molecules, whose runs had their own cutoff and k-meshes, with no correction. The electrons' responses are plain r²SCAN's. ε∞ is from our DFT code, by perturbation theory on a 3×3×3 mesh, with the cells as VASP had relaxed them. The ions' part of κ is VASP's, with Born charges from a finite field at one k-point. The spectrum is VASP's, of independent electrons on a 3×3×3 mesh, with the empty bands raised by HSE06's shift. Tauc's line is fitted where α is 30,000 to 200,000 per cm, and no gap is given where it ends well below the cells' lowest transitions. The index is at 633 nm, from our DFT code's ε∞, with that spectrum's dispersion.", "check_against_measurements": {"summary": "Against measurements on dense films and bulk glasses of oxides and oxynitrides, this method's mean error, and its root-mean-square error in a change, were: density 1% low and 5% (45 cases); Young's modulus 18% low and 21% (29 cases); index 1% high and 3% (34 cases); dielectric constant κ 3% low and 37% (76 cases); Tauc gap 13% low and 23% (31 cases, and 1 with no value). Over amorphous materials of all sorts, they were 1% high and 2% for 50 bond lengths, and 1% high and 13% for 53 coordination numbers. No formation energy or thermal conductivity was compared. Those cases had ε∞ from VASP's finite field at one k-point, so the index and κ with our DFT code's ε∞ haven't been compared with measurements.", "properties": {"density": {"bar": "met", "least_change_taken_as_resolved": "12%"}, "Young's modulus": {"bar": "missed, with an error in a change of 21% (23% among films), against a bar of 11% and 64% for predicting no change", "least_change_taken_as_resolved": "26%"}, "refractive index": {"bar": "missed, with an error in a change of 4.1% among films, against a bar of 3.5% and 19% for predicting no change", "least_change_taken_as_resolved": "7%"}, "dielectric constant κ": {"bar": "missed, with an error in a change of 37% (45% among films), against a bar of 15% and 90% for predicting no change", "least_change_taken_as_resolved": "57%"}, "mean bond length": {"bar": "missed, with an error in a change of 2.7% among films, against a bar of 2% and 22% for predicting no change", "least_change_taken_as_resolved": "4%"}, "mean coordination number": {"bar": "missed, with an error in a change of 13% (15% among films), against a bar of 10% and 69% for predicting no change", "least_change_taken_as_resolved": "17%"}}}, "atoms_in_the_cell": {"Ga": 2, "In": 28, "Mg": 2, "O": 61, "Sn": 7}, "density_g_per_cm3": 6.671, "youngs_modulus_gpa": 107.335, "mean_coordination": 5.615, "mean_bond_length_angstrom": 2.13, "formation_energy_ev_per_atom": -1.857, "static_dielectric_constant": 17.073, "refractive_index": 2.148, "bulk_modulus_gpa": 105.114, "shear_modulus_gpa": 40.357, "electronic_dielectric_constant": 4.351, "hse06_gap_between_levels_at_gamma_ev": 2.3, "failures": [], "structure_from_the_learned_potential": {"cubic_cell_side_angstrom": 10.908, "positions_angstrom": {"Ga": [[6.69, 3.121, 7.676], [9.835, 6.024, 5.837]], "In": [[4.081, 6.279, 7.189], [6.748, 5.57, 9.553], [5.53, 8.216, 4.417], [9.46, 4.184, 10.307], [5.575, 8.367, 9.673], [0.748, 6.018, 1.673], [3.446, 8.672, 1.87], [8.877, 4.811, 2.802], [1.352, 3.024, 1.108], [1.272, 8.244, 4.599], [4.865, 2.624, 2.612], [6.682, 10.245, 1.674], [3.011, 6.305, 10.318], [8.982, 8.645, 3.51], [3.841, 0.449, 0.369], [3.877, 3.103, 9.398], [6.534, 4.911, 5.297], [9.464, 2.067, 7.614], [3.441, 5.371, 3.646], [9.925, 9.835, 6.33], [9.36, 1.665, 1.922], [8.854, 9.938, 9.382], [5.049, 10.88, 7.628], [7.362, 7.926, 6.991], [1.193, 0.155, 2.647], [1.172, 4.197, 7.741], [5.94, 5.958, 1.727], [1.527, 0.886, 7.116]], "Mg": [[10.389, 7.133, 8.667], [0.924, 9.045, 10.828]], "O": [[4.939, 6.418, 5.277], [4.639, 9.757, 5.797], [7.612, 10.805, 10.757], [1.104, 9.859, 6.228], [4.545, 7.142, 2.768], [1.997, 7.553, 0.741], [2.686, 2.567, 7.798], [1.781, 6.612, 3.42], [2.592, 9.625, 3.655], [5.153, 9.753, 3.038], [2.96, 10.602, 8.151], [2.198, 10.17, 0.901], [10.094, 6.217, 10.361], [7.12, 5.653, 3.449], [8.139, 2.849, 3.182], [5.352, 1.852, 6.918], [3.635, 7.832, 8.826], [8.386, 2.579, 0.264], [4.728, 3.799, 4.438], [8.21, 0.132, 3.002], [3.345, 1.109, 2.629], [6.54, 9.572, 8.194], [4.491, 4.485, 1.881], [9.191, 8.535, 7.815], [10.237, 4.753, 4.527], [1.753, 4.884, 0.244], [10.728, 3.174, 8.996], [5.862, 3.53, 9.658], [10.351, 4.115, 1.469], [2.974, 2.294, 0.093], [10.344, 0.185, 8.137], [8.068, 4.339, 8.563], [2.876, 1.349, 5.387], [0.288, 2.525, 6.412], [7.559, 8.311, 1.947], [9.895, 9.024, 0.082], [7.603, 3.105, 5.953], [2.283, 4.273, 5.706], [8.806, 0.619, 5.931], [9.79, 6.828, 2.311], [2.475, 7.45, 6.286], [4.917, 9.467, 0.418], [5.94, 6.825, 8.035], [10.168, 7.806, 5.255], [2.998, 5.052, 8.617], [7.585, 7.683, 9.916], [5.105, 6.446, 10.71], [4.983, 1.01, 9.545], [7.457, 8.764, 5.036], [7.607, 1.627, 8.457], [0.056, 1.706, 3.645], [0.888, 8.394, 9.008], [8.045, 6.099, 6.183], [1.922, 3.848, 2.996], [5.224, 4.348, 7.045], [5.709, 1.317, 4.158], [5.771, 1.343, 1.197], [10.843, 9.539, 3.4], [10.865, 5.819, 7.326], [7.747, 5.503, 0.684], [0.251, 1.228, 1.025]], "Sn": [[6.791, 1.716, 10.333], [8.805, 7.371, 0.563], [2.242, 8.807, 7.695], [4.05, 0.062, 4.28], [0.778, 3.314, 4.555], [7.657, 1.494, 4.581], [3.9, 2.984, 6.102]]}}, "structure_relaxed_by_dft": {"cubic_cell_side_angstrom": 10.905, "positions_angstrom": {"Ga": [[6.685, 3.107, 7.676], [9.838, 6.022, 5.835]], "In": [[4.073, 6.273, 7.182], [6.745, 5.553, 9.541], [5.521, 8.214, 4.418], [9.463, 4.184, 10.315], [5.576, 8.361, 9.672], [0.752, 6.016, 1.676], [3.434, 8.659, 1.875], [8.875, 4.809, 2.803], [1.356, 3.025, 1.104], [1.27, 8.248, 4.6], [4.849, 2.628, 2.601], [6.67, 10.235, 1.677], [3.005, 6.315, 10.308], [8.98, 8.642, 3.498], [3.837, 0.441, 0.362], [3.873, 3.113, 9.401], [6.53, 4.905, 5.295], [9.451, 2.09, 7.615], [3.442, 5.377, 3.66], [9.927, 9.837, 6.331], [9.354, 1.653, 1.913], [8.834, 9.954, 9.365], [5.057, 10.873, 7.631], [7.367, 7.917, 6.991], [1.191, 0.156, 2.642], [1.176, 4.201, 7.747], [5.945, 5.973, 1.722], [1.518, 0.893, 7.129]], "Mg": [[10.392, 7.143, 8.669], [0.918, 9.052, 10.819]], "O": [[4.934, 6.413, 5.275], [4.635, 9.754, 5.806], [7.605, 10.796, 10.764], [1.109, 9.865, 6.229], [4.542, 7.139, 2.771], [1.985, 7.554, 0.737], [2.684, 2.568, 7.802], [1.79, 6.629, 3.413], [2.592, 9.622, 3.66], [5.15, 9.754, 3.047], [2.964, 10.611, 8.155], [2.198, 10.166, 0.897], [10.098, 6.217, 10.36], [7.115, 5.653, 3.449], [8.141, 2.846, 3.182], [5.35, 1.844, 6.91], [3.639, 7.837, 8.82], [8.379, 2.575, 0.263], [4.729, 3.791, 4.438], [8.204, 0.122, 3.002], [3.329, 1.119, 2.636], [6.556, 9.567, 8.195], [4.494, 4.498, 1.883], [9.193, 8.538, 7.814], [10.241, 4.748, 4.522], [1.751, 4.883, 0.225], [10.732, 3.175, 9.002], [5.864, 3.526, 9.657], [10.349, 4.106, 1.47], [2.999, 2.306, 0.118], [10.342, 0.207, 8.135], [8.079, 4.307, 8.553], [2.865, 1.352, 5.392], [0.281, 2.542, 6.41], [7.544, 8.293, 1.941], [9.881, 9.017, 0.059], [7.608, 3.096, 5.952], [2.293, 4.286, 5.703], [8.805, 0.621, 5.927], [9.783, 6.826, 2.314], [2.479, 7.449, 6.276], [4.914, 9.452, 0.424], [5.937, 6.811, 8.023], [10.161, 7.812, 5.253], [2.997, 5.058, 8.611], [7.582, 7.657, 9.901], [5.099, 6.443, 10.707], [4.98, 1.007, 9.54], [7.453, 8.738, 5.025], [7.6, 1.592, 8.459], [0.061, 1.706, 3.644], [0.902, 8.393, 8.999], [8.043, 6.083, 6.186], [1.916, 3.87, 2.99], [5.219, 4.343, 7.049], [5.702, 1.315, 4.156], [5.761, 1.34, 1.199], [10.84, 9.534, 3.385], [10.87, 5.823, 7.332], [7.749, 5.485, 0.679], [0.255, 1.228, 1.016]], "Sn": [[6.785, 1.711, 10.337], [8.801, 7.364, 0.559], [2.255, 8.815, 7.684], [4.042, 0.066, 4.285], [0.787, 3.31, 4.553], [7.648, 1.49, 4.578], [3.898, 2.981, 6.102]]}}, "run_times": ["r²SCAN response to a field in our DFT code, 4 runs (100 to 102 atoms): 28 to 35 s each on one H100."]}